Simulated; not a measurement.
{"formula": "Li2CaHfF8", "space_group": "I-4", "property": "piezoelectric response", "method": {"name": "r²SCAN, from the Berry phases and stresses of strained cells, the Born charges and the vibrations at Γ, at 0 K", "program": "our DFT code", "known_error": "In our tests of r²SCAN on three crystals like wurtzite, d₃₃ was 2 to 20% from the measured one, and a soft crystal's coefficients, or those whose electrons' and atoms' parts largely cancel, can be much further off."}, "notes": ["The coefficients are the independent ones of one domain, in Voigt's notation, with x along a and y in the plane of a and b. e is for a held strain, and d for a free crystal. Both change sign in the inverted crystal.", "The values leave out spin–orbit coupling.", "The remaining notes are on the crystal's structure and ground state.", "The gap of a halide in r²SCAN is typically 25 to 35% too narrow, by our tests."], "values": {"largest_longitudinal_e_C_per_m2": 0.08, "largest_longitudinal_d_pC_per_N": 1.4, "largest_shear_d_pC_per_N": 8.0, "size_of_hydrostatic_d_pC_per_N": 0.0, "largest_longitudinal_g_mV_m_per_N": 21.4, "largest_thickness_coupling_k2_percent": 0.1, "largest_shear_thickness_coupling_k2_percent": 0.6, "largest_clamped_film_e31f_C_per_m2": 0.18, "largest_harvesting_figure_GPa": 0.51, "e_C_per_m2": {"e14": -0.1, "e15": -0.07, "e31": -0.04, "e36": 0.12}, "d_pC_per_N": {"d14": -2.6, "d15": -2.0, "d31": -1.6, "d36": 7.3}, "elastic_constants_GPa": {"C11": 128, "C12": 53.1, "C13": 59.6, "C33": 153, "C44": 37.4, "C66": 21.7, "C16": 11.9}}, "structure": {"cell": {"a": 5.089, "c": 10.495}, "sites": [["Li", "2a", 0, 0, 0], ["Li", "2c", 0, 0.5, 0.25], ["Ca", "2b", 0, 0, 0.5], ["Hf", "2d", 0, 0.5, 0.75], ["F", "8g", 0.1468, 0.2874, 0.9112], ["F", "8g", 0.1843, 0.7856, 0.3203]], "relaxed_in": "r²SCAN", "starting_structure": "a measured one from the Crystallography Open Database"}, "ground_state": {"method": "r²SCAN", "program": "our DFT code", "energy_above_hull_meV_per_atom": 0, "magnetic_order": "none"}, "repeats": [{"of": "piezoelectricity", "report": ["VASP relaxed the crystal again, and strained it with its atoms held, for the stress, the forces and the Berry phase in r²SCAN. Its vibrations at Γ and Born charges then give the atoms' shifts and what they add. The electronic permittivity, on which k² and g rest in part, is our DFT code's.", "Piezoelectric stress coefficients, with x along a and y in the plane of a and b: e₁₄ = −0.11, e₁₅ = −0.07, e₃₁ = −0.03 and e₃₆ = 0.13 C/m². Strain coefficients, for a free crystal: d₁₄ = −3.1, d₁₅ = −1.9, d₃₁ = −1.7 and d₃₆ = 7.9 pC/N. In the same axes, an inverted copy of the crystal has the opposite signs.", "Elastic constants, with the atoms free and no field: C₁₁ = 131, C₁₂ = 56.0, C₁₃ = 61.8, C₃₃ = 155, C₄₄ = 37.3, C₆₆ = 21.3 and C₁₆ = 12.2 GPa.", "The longitudinal e is largest in size along (x, y, z) = (−0.22, 0.79, 0.58), at +0.07 C/m². Of that, −0.01 comes from the electrons with the atoms held, and +0.08 from the atoms' shifts, to which the vibration at 121 cm⁻¹ (88% F, by kinetic energy) gives +0.16.", "A plate's most nearly longitudinal thickness vibration has a coupling k² of up to 0.1%, with the plate's normal along (x, y, z) = (−0.26, 0.78, 0.57). Along it, the static permittivity with the cell held is 7.4, and the stiffness against stretching is 139 GPa. A shear thickness vibration's k² is up to 0.7%, with the normal along (x, y, z) = (0.87, 0.49, 0.00). Its motion is along (x, y, z) = (0.00, 0.00, 1.00), with an e of 0.13 C/m² in size and a stiffness at zero field of 37.3 GPa. The static permittivity along that normal is 7.4.", "In a film that its substrate holds in the plane, the transverse coefficient e₃₁,f, which is the charge on its faces for a stretch in the plane, is up to 0.19 C/m² in size, with the film's normal along (x, y, z) = (−0.15, 0.77, 0.62). With that normal, e₃₁,f is −0.19 C/m² for a stretch along (x, y, z) = (0.63, −0.41, 0.66), against +0.05 for one across that. Of the −0.19, +0.01 comes from the electrons with the atoms held, and −0.20 from the atoms' shifts, to which the vibration at 121 cm⁻¹ (88% F, by kinetic energy) gives −0.21. The harvesting figure e₃₁,f²/ε is up to 0.57 GPa, with the normal along (x, y, z) = (−0.15, 0.76, 0.63), where the film's relative permittivity is 7.4.", "In size, the largest longitudinal d is 1.4 pC/N, along (x, y, z) = (0.10, 0.81, 0.58). The largest voltage coefficient g of a plate with electrodes on its faces, which is d over the free crystal's permittivity, both along its normal, is 21.1 mV m/N, along (x, y, z) = (0.10, 0.81, 0.58). The largest shear coefficient of any cut is 8.6 pC/N in size, with the field along c, and the shear in the plane normal to the field. The crystal isn't polar, so an equal pressure on all sides gives no polarisation.", "The repeat of the piezoelectricity took the electronic permittivity from our DFT code, so it doesn't test that."], "run_times": {"this_calculation": ["The learned potential PET-OMat, finite-difference Hessian to precondition DFT's relaxation (12 atoms): 8 s on 4 vCPUs (AMD EPYC).", "Our DFT code, r²SCAN DFPT Γ-point phonons, permittivity and Born charges with their ground state (12 atoms, 75 k-points, further k-points of its own for the field's response): 18 s on 16 vCPUs (Intel Xeon)."]}}], "notes_on_the_results": {"notes": ["The longitudinal e is largest in size along (x, y, z) = (−0.16, 0.80, 0.58), at +0.08 C/m². Of that, −0.02 comes from the electrons with the atoms held, and +0.10 from the atoms' shifts, to which the vibration at 120 cm⁻¹ (88% F, by kinetic energy) gives +0.15.", "A plate's most nearly longitudinal thickness vibration has a coupling k² of up to 0.1%, with the plate's normal along (x, y, z) = (−0.19, 0.80, 0.57). Along it, the static permittivity with the cell held is 7.5, and the stiffness against stretching is 136 GPa. A shear thickness vibration's k² is up to 0.6%, with the normal along (x, y, z) = (0.89, 0.45, 0.00). Its motion is along (x, y, z) = (0.00, 0.00, 1.00), with an e of 0.12 C/m² in size and a stiffness at zero field of 37.4 GPa. The static permittivity along that normal is 7.6.", "In a film that its substrate holds in the plane, the transverse coefficient e₃₁,f, which is the charge on its faces for a stretch in the plane, is up to 0.18 C/m² in size, with the film's normal along (x, y, z) = (−0.10, 0.77, 0.62). With that normal, e₃₁,f is −0.18 C/m² for a stretch along (x, y, z) = (0.65, −0.42, 0.63), against +0.04 for one across that. Of the −0.18, +0.01 comes from the electrons with the atoms held, and −0.19 from the atoms' shifts, to which the vibration at 120 cm⁻¹ (88% F, by kinetic energy) gives −0.20. The harvesting figure e₃₁,f²/ε is up to 0.51 GPa, with the normal along (x, y, z) = (−0.10, 0.77, 0.63), where the film's relative permittivity is 7.5.", "In size, the largest longitudinal d is 1.4 pC/N, along (x, y, z) = (0.11, 0.81, 0.58). The largest voltage coefficient g of a plate with electrodes on its faces, which is d over the free crystal's permittivity, both along its normal, is 21.4 mV m/N, along (x, y, z) = (0.11, 0.81, 0.58). The largest shear coefficient of any cut is 8.0 pC/N in size, with the field along c, and the shear in the plane normal to the field. The crystal isn't polar, so an equal pressure on all sides gives no polarisation."]}, "run_times": {"this_property": ["Our DFT code, r²SCAN DFPT Γ-point phonons, permittivity and Born charges with their ground state (12 atoms, 75 k-points, further k-points of its own for the field's response): 18 s on 16 vCPUs (AMD EPYC).", "Our DFT code, r²SCAN single point with Berry-phase polarisation, 5 runs (12 atoms, 5×5×5 k-mesh): 13 to 24 s each on 4 vCPUs, summing to 98 s.", "Together these used 11 vCPU-minutes."]}}